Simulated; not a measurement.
{"formula": "Y4Ru3Rh", "space_group": "P4/mmm", "property": "Mössbauer parameters", "of": {"nucleus": "99Ru"}, "method": {"name": "r²SCAN", "program": "dft", "known_error": "In our tests its isomer shifts missed 11 measured ones by 0.06 mm/s on average, of a range of 1.9."}, "notes": ["The parameters are for atoms at rest. Velocities are for the γ ray of 89.4 keV. The coupling is eQVzz, for the excited level's tabulated quadrupole moment Q of +231 mb (Stone, IAEA, INDC(NDS)-0833, 2021). A site's number counts its element's sites in the structure's order.", "The isomer shift is against Ru metal, from the density at the nucleus by a straight line that is fitted to the measured shifts of 11 sites. Four of those are complex ions, which we calculated in salts of our own choice. We haven't compared this nucleus's calculated couplings with measured ones."], "values": {"sites": {"Ru1": {"isomer_shift_mm_per_s": -0.19, "quadrupole_coupling_mm_per_s": null}, "Ru2": {"isomer_shift_mm_per_s": -0.23, "quadrupole_coupling_mm_per_s": -0.16, "Vzz_1e21_V_per_m2": -2.01, "asymmetry": 0, "Vzz_axis": "along c"}, "Ru3": {"isomer_shift_mm_per_s": -0.19, "quadrupole_coupling_mm_per_s": 0.15, "Vzz_1e21_V_per_m2": 1.95, "asymmetry": 0, "Vzz_axis": "along c"}}, "mean_isomer_shift_mm_per_s": -0.21}, "structure": {"cell": {"a": 4.804, "c": 6.788}, "sites": [["Y", "4i", 0, 0.5, 0.2484], ["Ru", "1a", 0, 0, 0], ["Ru", "1b", 0, 0, 0.5], ["Ru", "1c", 0.5, 0.5, 0], ["Rh", "1d", 0.5, 0.5, 0.5]], "relaxed_in": "r²SCAN", "starting_structure": "a guess, made by putting other elements into another crystal's structure, and relaxing or resizing it with learned potentials"}, "ground_state": {"method": "r²SCAN", "program": "dft", "energy_above_hull_meV_per_atom": 20, "magnetic_order": "none"}, "notes_on_the_results": {"notes": ["At Ru1 the calculation gives a quadrupole coupling eQVzz of 0.00 mm/s, from Vzz = −0.028 along c and η = 0 (a coarser mesh of k-points changes it by 0.01 mm/s), with Vzz in 10²¹ V/m². The mesh changes the quadrupole coupling by more than its size, so it isn't given as a value.", "At Ru2, a coarser mesh of k-points changes the quadrupole coupling by 0.01 mm/s.", "At Ru3, a coarser mesh of k-points changes the quadrupole coupling by 0.01 mm/s.", "By Löwdin's projections, Ru1's d orbitals hold 7.56 electrons, and dxy + dx²−y² − (dxz + dyz)/2 − dz² is 0.00, with z along the axis of Vzz; Ru2's d orbitals hold 7.60 electrons, and dxy + dx²−y² − (dxz + dyz)/2 − dz² is +0.01, with z along the axis of Vzz; Ru3's d orbitals hold 7.58 electrons, and dxy + dx²−y² − (dxz + dyz)/2 − dz² is −0.01, with z along the axis of Vzz. These counts move charge from anions to cations, so they compare only between sites with like neighbours, and to about 0.03 electron. A positive imbalance makes Vzz more positive, but uneven p orbitals, which aren't counted, often outweigh it."]}, "run_times": {"this_property": ["r²SCAN single point with electric field gradients (8 atoms, 2,592 k-points): 14 s on 16 vCPUs (AMD EPYC).", "r²SCAN single point with electric field gradients (8 atoms, 1,210 k-points): 28 s on 4 vCPUs (AMD EPYC).", "r²SCAN single point (8 atoms, 500 k-points): 15 s on 4 vCPUs (AMD EPYC).", "Together these used 6.6 vCPU-minutes."]}}